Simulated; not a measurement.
{"formula": "ZrO2", "space_group": "P2_1/c", "property": "a first look at the mean thermal expansion and, from orthorhombic up, each axis's", "method": {"name": "quasi-harmonic phonons in a learned potential, starting from the crystal as relaxed in r²SCAN", "program": "the learned potential PET-OMat", "settings": {"potential": "PET-OMat"}, "run_in": "PET-OMat", "by_quantity": ["bulk modulus: PET-OMat, Reuss's bound at 300 K, on a structure that the potential relaxed and DFT didn't", "Grüneisen parameter: PET-OMat, quasi-harmonic to first order, on a structure that the potential relaxed and DFT didn't, at 300 K", "heat capacity: PET-OMat, quasi-harmonic to first order, at constant pressure, on a structure that the potential relaxed and DFT didn't, at 300 K", "linear thermal expansion: PET-OMat, quasi-harmonic to first order, on a structure that the potential relaxed and DFT didn't, at 300 K; a mean over directions", "mean linear thermal expansion: PET-OMat, quasi-harmonic to first order, on a structure that the potential relaxed and DFT didn't; a mean over directions"], "in_general": "The potential, not DFT, relaxes the crystal, whose phonons are calculated with it pulled and pushed. Grüneisen's relation gives the expansion, at the volume of 0 K. A potential's phonons can change erratically with strain. Which axis expands most is often wrong. The potential gives the forces and stresses. Our own scripts relax the crystal and take its compliance and force constants by finite differences, phonopy interpolates those, and the scripts sum over the modes.", "caveats": ["This first-order formula was chosen here over the full quasi-harmonic one because it matched measured expansions better, and this crystal may have been among those compared."]}, "structure": {"cell": {"a": 5.154, "b": 5.226, "c": 5.332, "beta": 99.41}, "sites": [["Zr", "4e", 0.2239, 0.0422, 0.2903], ["O", "4e", 0.0503, 0.7428, 0.5224], ["O", "4e", 0.4313, 0.1673, 0.6551]], "relaxed_in": "r²SCAN", "starting_structure": "a measured one from the Crystallography Open Database"}, "values": {"mean_linear_thermal_expansion_at_300_K_by_a_learned_potential_in_10⁻⁶/K": 6.5, "mean_linear_thermal_expansion_from_300_to_1000_K_by_a_learned_potential_in_10⁻⁶/K": 7.8, "mean_Grüneisen_parameter_at_300_K_by_a_learned_potential": 1.37, "thermal_pressure_coefficient_at_300_K_by_a_learned_potential_in_MPa/K": 3.62, "Reuss_bulk_modulus_at_300_K_by_a_learned_potential_in_GPa": "183.2 (and 189.1 at 0 K without vibrations)", "heat_capacity_at_constant_pressure_at_300_K_by_a_learned_potential_in_J/(K·mol_of_atoms)": 19.5, "thermal_expansion_along_a_at_300_K_by_a_learned_potential_in_10⁻⁶/K": null, "thermal_expansion_along_b_at_300_K_by_a_learned_potential_in_10⁻⁶/K": null, "thermal_expansion_along_c_at_300_K_by_a_learned_potential_in_10⁻⁶/K": null}, "notes_on_the_results": {"notes": ["Thermal expansion, quasi-harmonic to first order, in the learned potential PET-OMat, which learned PBE. The potential itself relaxed the crystal, to 12.04 Å³ per atom, and every value here is for that structure, which DFT didn't relax. The phonons are on a dense mesh, with the crystal pulled and pushed a little. This tool gives the axes only where the symmetry is clearly orthorhombic or higher. It leaves out electrons, spins, defects, melting and other changes of phase, and any anharmonicity beyond the modes' shift with strain.", "At 300 K the mean linear coefficient is 6.5 × 10⁻⁶/K. The mean coefficient is 2.2 at 100 K, 5.1 at 200 K, 7.3 at 400 K, 7.7 at 500 K, 8.0 at 700 K, 8.3 at 1000 K and 8.3 at 1300 K, and averages 7.8 from 300 to 1000 K. The modes and the stiffness are kept as at 0 K, so a real crystal's coefficient usually rises further when hot.", "At 300 K the coefficient is the mean Grüneisen parameter, 1.37, times the heat capacity, 2.64 J/(K cm³), over three times the bulk modulus, 185.1 GPa by Reuss's bound, all at the volume that zero-point motion gives at 0 K. The first two multiply to the thermal pressure coefficient, by which the pressure rises at fixed volume: 3.62 MPa/K.", "The lowest third of the modes, at 174 cm⁻¹ on average and with 68% of their kinetic energy on Zr, have a Grüneisen parameter of 1.12, and add 2.2 × 10⁻⁶/K to the mean coefficient. For the middle third (336 cm⁻¹, 72% on O) those are 1.70 and 2.8, and for the highest (555 cm⁻¹, 96% on O) 1.32 and 1.6.", "Zero-point motion changes the static crystal's volume by +0.66%, and warming to 300 K by a further +0.31%. That takes the bulk modulus from the static crystal's 189.1 GPa to 183.2. The heat capacity at 300 K is 19.3 J/(K·mol of atoms) at constant volume, and 19.5 at constant pressure."]}, "run_times": {"this_calculation": ["The learned potential PET-OMat, relaxation (12 atoms): 13 s on 4 vCPUs (AMD EPYC).", "The learned potential PET-OMat, relaxation, and quasi-harmonic phonons in supercells (12-atom unit cell): 1.8 min on 4 vCPUs (AMD EPYC).", "Together these used 7.9 vCPU-minutes."]}}